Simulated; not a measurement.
{"formula": "Cu2HgSnTe4", "space_group": "I-42m", "property": "electron–phonon coupling and superconductivity", "method": {"name": "An attempt at harmonic phonons and their coupling to the electrons by linear response in PBEsol, with spin–orbit coupling", "program": "dft", "known_error": "In our tests on 11 heavy superconductors it gave 0.4 to 3.4 times the measured transition temperatures, and typically 0.8 times."}, "notes": ["The second relaxation and the linear response have no dispersion forces.", "The second relaxation has no spin–orbit coupling.", "It's in PBEsol since the DFT code's linear response in r²SCAN doesn't take spin–orbit coupling.", "The remaining notes are on the crystal's structure and ground state.", "r²SCAN+rVV10 puts Cu's and Ag's filled d levels too high, so such a compound's gap is typically 0.6 to 1.1 eV too narrow, and can close."], "values": {"electron_phonon_coupling_lambda": null, "superconducting_temperature_K": null}, "structure": {"cell": {"a": 6.22, "c": 12.295}, "sites": [["Cu", "4d", 0, 0.5, 0.25], ["Hg", "2a", 0, 0, 0], ["Sn", "2b", 0, 0, 0.5], ["Te", "8i", 0.2476, 0.2476, 0.3574]], "relaxed_in": "r²SCAN+rVV10", "starting_structure": "a calculated one from the Materials Project"}, "ground_state": {"method": "r²SCAN+rVV10", "program": "dft", "energy_above_hull_meV_per_atom": 2, "magnetic_order": "none"}, "notes_on_the_results": {"notes": ["No value is given. Its phonons are real at the calculated wavevectors but come out imaginary between them, as they do in a crystal that is nearly unstable, or on a mesh that is too coarse. One such is 1.2i meV, at q = (0.08, 0, 0) in the reciprocal axes of the cell that is given, which may be a real instability or the interpolation's fault. There were 2 runs, in which the phonons' mesh, the k-points and the Fermi surface's mesh stood for supercells of the following widths. At 12, 37 and 98 Å, some phonons came out imaginary between the calculated wavevectors. At 17, 35 and 105 Å, the run couldn't be completed. For the linear response, the crystal was first relaxed again in PBEsol, where its volume is 0.8% smaller."]}, "run_times": {"this_property": ["PBEsol single point, 2 runs (8 atoms): 7 s (36 k-points) and 19 s (392 k-points) on 4 vCPUs (AMD EPYC).", "PBEsol relaxation (8 atoms, 144 k-points, 5 steps): 19 s on 4 vCPUs (AMD EPYC).", "PBEsol+SOC DFPT electron–phonon coupling with its ground state, Boltzmann resistivity and Eliashberg equations, stopped early after an imaginary phonon (8 atoms, 243 k-points, 9-point q-mesh): 8.7 h on 60 vCPUs (Intel Xeon).", "PBEsol+SOC DFPT electron–phonon coupling with its ground state, Boltzmann resistivity and Eliashberg equations, unfinished (8 atoms, 128 k-points, 16-point q-mesh): 20 h on 60 vCPUs (Intel Xeon).", "Together these used 1724 vCPU-hours."]}}